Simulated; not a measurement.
{"series": "Responses to fields and strains: AlN with 24 X on cation sites, in a cell of 48 formula units, stress-free", "what_changes": "the element X", "about": "These values are gathered from the members' own records, and the series may have further members that aren't given here. A pair of members is compared in the methods that have both. The methods disagree on it if two put it in opposite orders, each by more than any stated margin, and it's otherwise too close to tell if one is within that margin. Signs are counted likewise. A percentage is null where the mean size is within the margin. Agreement between methods doesn't show that they're right.", "quantities": [{"quantity": "the wurtzite phase's static permittivity along c", "methods_and_checks": ["DFT, for one domain at 0 K, from structures that the learned potential PET-MAD proposed. Each functional has its own relaxations. Against measurements, the static permittivity of stress-free cells in r²SCAN+rVV10 had errors of −35 to +15% (9 values) in AlN and its alloys."], "members": [{"member": "Sc", "r²SCAN+rVV10": 18.17, "r²SCAN": 17.02, "HSE06": 17.71}, {"member": "Y", "r²SCAN+rVV10": 16.33, "r²SCAN": 16.35, "PBEsol": 17.28, "LDA": 16.95, "HSE06": 16.43}, {"member": "La", "note": "No value in r²SCAN+rVV10. It stayed polar, but distorted past our own limit of 0.40 Å rms."}, {"member": "Lu", "r²SCAN+rVV10": 13.92, "r²SCAN": 13.89, "PBEsol": 14.8, "LDA": 14.63, "HSE06": 14.17}, {"member": "In", "r²SCAN+rVV10": 11.2, "r²SCAN": 11.27, "PBEsol": 12.02, "LDA": 11.54, "HSE06": 10.85}, {"member": "Er", "r²SCAN+rVV10": 14.88, "r²SCAN": 14.82, "PBEsol": 15.72, "LDA": 15.47, "HSE06": 14.9}, {"member": "Ga", "r²SCAN+rVV10": 9.72, "r²SCAN": 9.78, "PBEsol": 10.34, "LDA": 9.99, "HSE06": 9.62}, {"member": "Cr", "note": "No value in r²SCAN+rVV10. Its gap is under 0.3 eV, so no response was calculated."}], "agreement": {"margin": 0.05, "all methods": {"on_each_member's_sign": {"agree": 6, "disagree": 0}, "on_each_pair's_order": {"agree": 15, "disagree": 0}}, "r²SCAN against r²SCAN+rVV10": {"on_each_member's_sign": {"agree": 6, "disagree": 0}, "on_each_pair's_order": {"agree": 15, "disagree": 0}, "mean_difference": -0.182, "mean_absolute_difference_as_percent_of_the_mean_size": 1.7, "mean_absolute_difference_in_changes_between_members_as_percent_of_their_mean_size": 11.1}, "HSE06 against r²SCAN+rVV10": {"on_each_member's_sign": {"agree": 6, "disagree": 0}, "on_each_pair's_order": {"agree": 15, "disagree": 0}, "mean_difference": -0.09, "mean_absolute_difference_as_percent_of_the_mean_size": 1.5, "mean_absolute_difference_in_changes_between_members_as_percent_of_their_mean_size": 8.6}, "PBEsol against r²SCAN+rVV10": {"on_each_member's_sign": {"agree": 5, "disagree": 0}, "on_each_pair's_order": {"agree": 10, "disagree": 0}, "mean_difference": 0.822, "mean_absolute_difference_as_percent_of_the_mean_size": 6.2, "mean_absolute_difference_in_changes_between_members_as_percent_of_their_mean_size": 4.3}, "LDA against r²SCAN+rVV10": {"on_each_member's_sign": {"agree": 5, "disagree": 0}, "on_each_pair's_order": {"agree": 10, "disagree": 0}, "mean_difference": 0.506, "mean_absolute_difference_as_percent_of_the_mean_size": 3.8, "mean_absolute_difference_in_changes_between_members_as_percent_of_their_mean_size": 6.9}}}, {"quantity": "the wurtzite phase's e33, in C/m²", "methods_and_checks": ["DFT, for one domain at 0 K, from structures that the learned potential PET-MAD proposed. Each functional has its own relaxations. Against measurements, the constants e of stress-free cells in r²SCAN+rVV10 had errors of −13 to +24% (14 values) in AlN and its alloys."], "members": [{"member": "Sc", "r²SCAN+rVV10": 3.94, "r²SCAN": 3.6, "HSE06": 3.91}, {"member": "Y", "r²SCAN+rVV10": 2.64, "r²SCAN": 2.56, "PBEsol": 2.77, "LDA": 2.86, "HSE06": 2.67}, {"member": "La", "note": "No value in r²SCAN+rVV10. It stayed polar, but distorted past our own limit of 0.40 Å rms."}, {"member": "Lu", "r²SCAN+rVV10": 2.72, "r²SCAN": 2.62, "PBEsol": 2.83, "LDA": 2.98, "HSE06": 2.74}, {"member": "In", "r²SCAN+rVV10": 1.33, "r²SCAN": 1.27, "PBEsol": 1.28, "LDA": 1.34, "HSE06": 1.28}, {"member": "Er", "r²SCAN+rVV10": 2.64, "r²SCAN": 2.53, "PBEsol": 2.74, "LDA": 2.86, "HSE06": 2.61}, {"member": "Ga", "r²SCAN+rVV10": 1.08, "r²SCAN": 1.03, "PBEsol": 1.09, "LDA": 1.15, "HSE06": 1.08}, {"member": "Cr", "note": "No value in r²SCAN+rVV10. Its gap is under 0.3 eV, so no response was calculated."}], "agreement": {"margin": 0.015, "all methods": {"on_each_member's_sign": {"agree": 6, "disagree": 0}, "on_each_pair's_order": {"agree": 14, "disagree": 0, "too_close_to_tell": 1}}, "r²SCAN against r²SCAN+rVV10": {"on_each_member's_sign": {"agree": 6, "disagree": 0}, "on_each_pair's_order": {"agree": 14, "disagree": 0, "too_close_to_tell": 1}, "mean_difference": -0.123, "mean_absolute_difference_as_percent_of_the_mean_size": 5.2, "mean_absolute_difference_in_changes_between_members_as_percent_of_their_mean_size": 8.8}, "HSE06 against r²SCAN+rVV10": {"on_each_member's_sign": {"agree": 6, "disagree": 0}, "on_each_pair's_order": {"agree": 14, "disagree": 0, "too_close_to_tell": 1}, "mean_difference": -0.01, "mean_absolute_difference_as_percent_of_the_mean_size": 1.1, "mean_absolute_difference_in_changes_between_members_as_percent_of_their_mean_size": 3.1}, "PBEsol against r²SCAN+rVV10": {"on_each_member's_sign": {"agree": 5, "disagree": 0}, "on_each_pair's_order": {"agree": 9, "disagree": 0, "too_close_to_tell": 1}, "mean_difference": 0.06, "mean_absolute_difference_as_percent_of_the_mean_size": 3.8, "mean_absolute_difference_in_changes_between_members_as_percent_of_their_mean_size": 10.0}, "LDA against r²SCAN+rVV10": {"on_each_member's_sign": {"agree": 5, "disagree": 0}, "on_each_pair's_order": {"agree": 9, "disagree": 0, "too_close_to_tell": 1}, "mean_difference": 0.156, "mean_absolute_difference_as_percent_of_the_mean_size": 7.5, "mean_absolute_difference_in_changes_between_members_as_percent_of_their_mean_size": 14.2}}}, {"quantity": "the wurtzite phase's d33 with its plane clamped, in pm/V", "methods_and_checks": ["DFT, for one domain at 0 K, from structures that the learned potential PET-MAD proposed. Each functional has its own relaxations. Against measurements, the constants d of stress-free cells in r²SCAN+rVV10 had errors of −22 to +28% (9 values) in AlN and its alloys."], "members": [{"member": "Sc", "r²SCAN+rVV10": 31.93, "r²SCAN": 27.71, "HSE06": 32.38}, {"member": "Y", "r²SCAN+rVV10": 15.17, "r²SCAN": 14.75, "PBEsol": 17.29, "LDA": 16.97, "HSE06": 15.51}, {"member": "La", "note": "No value in r²SCAN+rVV10. It stayed polar, but distorted past our own limit of 0.40 Å rms."}, {"member": "Lu", "r²SCAN+rVV10": 16.02, "r²SCAN": 15.26, "PBEsol": 18.49, "LDA": 18.82, "HSE06": 16.45}, {"member": "In", "r²SCAN+rVV10": 4.4, "r²SCAN": 4.23, "PBEsol": 4.48, "LDA": 4.39, "HSE06": 4.2}, {"member": "Er", "r²SCAN+rVV10": 15.07, "r²SCAN": 14.38, "PBEsol": 17.12, "LDA": 17.02, "HSE06": 15.1}, {"member": "Ga", "r²SCAN+rVV10": 2.67, "r²SCAN": 2.56, "PBEsol": 2.88, "LDA": 2.87, "HSE06": 2.71}, {"member": "Cr", "note": "No value in r²SCAN+rVV10. Its gap is under 0.3 eV, so no response was calculated."}], "agreement": {"margin": 0.05, "all methods": {"on_each_member's_sign": {"agree": 6, "disagree": 0}, "on_each_pair's_order": {"agree": 14, "disagree": 0, "too_close_to_tell": 1}}, "r²SCAN against r²SCAN+rVV10": {"on_each_member's_sign": {"agree": 6, "disagree": 0}, "on_each_pair's_order": {"agree": 15, "disagree": 0}, "mean_difference": -1.06, "mean_absolute_difference_as_percent_of_the_mean_size": 7.5, "mean_absolute_difference_in_changes_between_members_as_percent_of_their_mean_size": 12.5}, "HSE06 against r²SCAN+rVV10": {"on_each_member's_sign": {"agree": 6, "disagree": 0}, "on_each_pair's_order": {"agree": 15, "disagree": 0}, "mean_difference": 0.182, "mean_absolute_difference_as_percent_of_the_mean_size": 1.7, "mean_absolute_difference_in_changes_between_members_as_percent_of_their_mean_size": 2.6}, "PBEsol against r²SCAN+rVV10": {"on_each_member's_sign": {"agree": 5, "disagree": 0}, "on_each_pair's_order": {"agree": 10, "disagree": 0}, "mean_difference": 1.39, "mean_absolute_difference_as_percent_of_the_mean_size": 13.0, "mean_absolute_difference_in_changes_between_members_as_percent_of_their_mean_size": 17.9}, "LDA against r²SCAN+rVV10": {"on_each_member's_sign": {"agree": 5, "disagree": 0}, "on_each_pair's_order": {"agree": 9, "disagree": 0, "too_close_to_tell": 1}, "mean_difference": 1.35, "mean_absolute_difference_as_percent_of_the_mean_size": 12.7, "mean_absolute_difference_in_changes_between_members_as_percent_of_their_mean_size": 19.7}}}, {"quantity": "the wurtzite phase's thickness coupling kt², in %", "methods_and_checks": ["DFT, for one domain at 0 K, from structures that the learned potential PET-MAD proposed. Each functional has its own relaxations. Against measurements, the coupling of stress-free cells in r²SCAN+rVV10 had errors of −4 to +94% (7 values) in AlN and its alloys."], "members": [{"member": "Sc", "r²SCAN+rVV10": 43.9, "r²SCAN": 39.8, "HSE06": 44.7}, {"member": "Y", "r²SCAN+rVV10": 21.7, "r²SCAN": 20.7, "PBEsol": 23.8, "LDA": 24.5, "HSE06": 22.1}, {"member": "La", "note": "No value in r²SCAN+rVV10. It stayed polar, but distorted past our own limit of 0.40 Å rms."}, {"member": "Lu", "r²SCAN+rVV10": 26.1, "r²SCAN": 24.5, "PBEsol": 28.5, "LDA": 30.2, "HSE06": 26.5}, {"member": "In", "r²SCAN+rVV10": 5.6, "r²SCAN": 5.1, "PBEsol": 5.1, "LDA": 5.4, "HSE06": 5.3}, {"member": "Er", "r²SCAN+rVV10": 23.2, "r²SCAN": 21.7, "PBEsol": 25.2, "LDA": 26.2, "HSE06": 23.0}, {"member": "Ga", "r²SCAN+rVV10": 3.2, "r²SCAN": 2.9, "PBEsol": 3.3, "LDA": 3.6, "HSE06": 3.3}, {"member": "Cr", "note": "No value in r²SCAN+rVV10. Its gap is under 0.3 eV, so no response was calculated."}], "agreement": {"margin": 0.15, "all methods": {"on_each_member's_sign": {"agree": 6, "disagree": 0}, "on_each_pair's_order": {"agree": 15, "disagree": 0}}, "r²SCAN against r²SCAN+rVV10": {"on_each_member's_sign": {"agree": 6, "disagree": 0}, "on_each_pair's_order": {"agree": 15, "disagree": 0}, "mean_difference": -1.5, "mean_absolute_difference_as_percent_of_the_mean_size": 7.3, "mean_absolute_difference_in_changes_between_members_as_percent_of_their_mean_size": 8.6}, "HSE06 against r²SCAN+rVV10": {"on_each_member's_sign": {"agree": 6, "disagree": 0}, "on_each_pair's_order": {"agree": 15, "disagree": 0}, "mean_difference": 0.2, "mean_absolute_difference_as_percent_of_the_mean_size": 1.8, "mean_absolute_difference_in_changes_between_members_as_percent_of_their_mean_size": 2.9}, "PBEsol against r²SCAN+rVV10": {"on_each_member's_sign": {"agree": 5, "disagree": 0}, "on_each_pair's_order": {"agree": 10, "disagree": 0}, "mean_difference": 1.22, "mean_absolute_difference_as_percent_of_the_mean_size": 8.9, "mean_absolute_difference_in_changes_between_members_as_percent_of_their_mean_size": 12.3}, "LDA against r²SCAN+rVV10": {"on_each_member's_sign": {"agree": 5, "disagree": 0}, "on_each_pair's_order": {"agree": 10, "disagree": 0}, "mean_difference": 2.02, "mean_absolute_difference_as_percent_of_the_mean_size": 13.2, "mean_absolute_difference_in_changes_between_members_as_percent_of_their_mean_size": 17.7}}}, {"quantity": "the wurtzite phase's C33, in GPa", "methods_and_checks": ["DFT, for one domain at 0 K, from structures that the learned potential PET-MAD proposed. Each functional has its own relaxations. Against measurements, the stiffness of stress-free cells in r²SCAN+rVV10 had errors of −16 to +14% (19 values) in AlN and its alloys."], "members": [{"member": "Sc", "r²SCAN+rVV10": 124.0, "r²SCAN": 130.0, "HSE06": 121.0}, {"member": "Y", "r²SCAN+rVV10": 174.0, "r²SCAN": 173.0, "PBEsol": 160.0, "LDA": 169.0, "HSE06": 172.0}, {"member": "La", "note": "No value in r²SCAN+rVV10. It stayed polar, but distorted past our own limit of 0.40 Å rms."}, {"member": "Lu", "r²SCAN+rVV10": 170.0, "r²SCAN": 171.0, "PBEsol": 153.0, "LDA": 158.0, "HSE06": 167.0}, {"member": "In", "r²SCAN+rVV10": 301.0, "r²SCAN": 299.0, "PBEsol": 287.0, "LDA": 304.0, "HSE06": 305.0}, {"member": "Er", "r²SCAN+rVV10": 175.0, "r²SCAN": 176.0, "PBEsol": 160.0, "LDA": 168.0, "HSE06": 173.0}, {"member": "Ga", "r²SCAN+rVV10": 404.0, "r²SCAN": 401.0, "PBEsol": 378.0, "LDA": 400.0, "HSE06": 401.0}, {"member": "Cr", "note": "No value in r²SCAN+rVV10. Its gap is under 0.3 eV, so no response was calculated."}], "agreement": {"margin": 1.5, "all methods": {"on_each_member's_sign": {"agree": 6, "disagree": 0}, "on_each_pair's_order": {"agree": 14, "disagree": 0, "too_close_to_tell": 1}}, "r²SCAN against r²SCAN+rVV10": {"on_each_member's_sign": {"agree": 6, "disagree": 0}, "on_each_pair's_order": {"agree": 14, "disagree": 0, "too_close_to_tell": 1}, "mean_difference": 0.333, "mean_absolute_difference_as_percent_of_the_mean_size": 1.0, "mean_absolute_difference_in_changes_between_members_as_percent_of_their_mean_size": 3.1}, "HSE06 against r²SCAN+rVV10": {"on_each_member's_sign": {"agree": 6, "disagree": 0}, "on_each_pair's_order": {"agree": 14, "disagree": 0, "too_close_to_tell": 1}, "mean_difference": -1.5, "mean_absolute_difference_as_percent_of_the_mean_size": 1.3, "mean_absolute_difference_in_changes_between_members_as_percent_of_their_mean_size": 2.2}, "PBEsol against r²SCAN+rVV10": {"on_each_member's_sign": {"agree": 5, "disagree": 0}, "on_each_pair's_order": {"agree": 9, "disagree": 0, "too_close_to_tell": 1}, "mean_difference": -17.2, "mean_absolute_difference_as_percent_of_the_mean_size": 7.0, "mean_absolute_difference_in_changes_between_members_as_percent_of_their_mean_size": 4.5}, "LDA against r²SCAN+rVV10": {"on_each_member's_sign": {"agree": 5, "disagree": 0}, "on_each_pair's_order": {"agree": 9, "disagree": 0, "too_close_to_tell": 1}, "mean_difference": -5.0, "mean_absolute_difference_as_percent_of_the_mean_size": 2.5, "mean_absolute_difference_in_changes_between_members_as_percent_of_their_mean_size": 5.5}}}]}